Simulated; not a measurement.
{"formula": "Ba5SrO6", "space_group": "C2/m", "property": "point defect", "of": {"defect": "Sr on Ba's site", "site": ["Ba", "4g", 0, 0.3355, 0]}, "method": {"name": "r²SCAN supercell at one k-point, searched from several starting structures in PBEsol, corrected for its size, and set against HSE06's band edges", "program": "VASP 6.6.1, with our DFT code for the band edges and the permittivity, and pydefect 0.10.1 for the correction", "known_error": "This sort of defect wasn't checked systematically, but donors' levels deeper than 0.1 eV were 0.4 eV from measured ones on average, and anion vacancies' 0.6 eV; formation energies were 0.5 eV off for Schottky and Frenkel pairs, nearly all in halides, and a like calculation of neutral oxygen vacancies was 0.8 eV off."}, "notes": ["An electron that might trap itself beside it wasn't sought. Only the nearest neighbours are listed, so longer bonds may be left out. HSE06 often makes so wide a gap too narrow, by a few tenths of an eV or, in the widest, by over 2 eV, so levels may lie further from one edge or both than is given, and one just inside the true gap may be missed. The edges' error also passes into the formation energies of charged states, and of those with a shallow or localised carrier.", "The remaining notes are on the crystal's structure and ground state.", "The gap in r²SCAN is typically 20 to 30% too narrow, by our tests."], "caution": "Some of these results are doubtful; see the notes after them.", "values": {"host_band_gap_eV": 3.48, "stable_charges": [0], "transition_levels": [], "formation_energy_with_fermi_level_at_valence_band_top_eV": {"0": -0.05}, "formation_energy_with_fermi_level_in_mid_gap_eV": -0.05, "growth_for_these_energies": {"favours_the_defect": "most", "chemical_potentials_from_elements_at_0_K_eV": {"Sr": -0.43, "Ba": 0.0}, "in_equilibrium_with": ["the phases into which the crystal would decompose, in its place", "solid BaO from the Materials Project", "solid SrO from the Materials Project"]}}, "structure": {"cell": {"a": 6.717, "b": 11.636, "c": 6.706, "beta": 109.49}, "sites": [["Ba", "2a", 0, 0, 0], ["Ba", "4g", 0, 0.3355, 0], ["Ba", "4h", 0, 0.1672, 0.5], ["Sr", "2d", 0, 0.5, 0.5], ["O", "4i", 0.2611, 0, 0.7452], ["O", "8j", 0.2415, 0.3398, 0.7439]], "relaxed_in": "r²SCAN", "starting_structure": "a calculated one from the Alexandria database"}, "ground_state": {"method": "r²SCAN", "program": "our DFT code", "energy_above_hull_meV_per_atom": 13, "magnetic_order": "none"}, "notes_on_the_results": {"notes": ["Charges from +2 to −2 were calculated, in a supercell of 48 atoms whose images lie 10.3 Å apart. There, at one mean-value k-point, away from Γ, VASP relaxed 19 defect structures with PBEsol, and then, with r²SCAN, the best at each charge that the defect held. A relaxation stops, often at its first step in the second functional, once it is predicted to gain under 4 meV more in the first or 8 meV in the second, and that gain is counted. One that runs out of steps may have up to 50 meV left. The size correction (after Kumagai and Oba) uses a static permittivity of 47 to 50 by axis. Of three sites it is on the one that is lowest at a charge of 0, by 0.00 and 0.00 eV in PBEsol. Its other charges were started only there, and on another site its levels may differ.", "Aligned by the mean electrostatic potential, HSE06's valence-band top lies 0.73 eV below r²SCAN's, and its conduction-band bottom 0.30 eV above r²SCAN's, whose gap is 2.45 eV with the supercell's settings. Unless it is said below, a deep level stays put while those edges move, so its depth changes by that edge's shift.", "At a charge of 0, it has 6 O at 2.59 to 2.78 Å, where Ba had 6 O at 2.71 to 2.85 Å. At a charge of +1 the defect has the localised hole. It is shared by two O, which close from 5.51 to 5.27 Å and hold 43% and 32% of its orbital.", "These energies put the crystal 13 meV per atom above its competing phases of other formulas, which is within the functional's error, so it is taken as level with them, which narrows the chemical potentials' range or fixes them.", "The following capture's numbers are only for information, and aren't settled, since the energy of one of its two charges isn't. At a charge of +1 the defect can capture an electron from the conduction-band bottom, which frees 3.13 eV. The atoms then move, by 2.1 amu^½ Å in mass-weighted distance, and give 0.65 eV to phonons, so the emission peaks at 2.48 eV. Of that relaxation, 0.39 eV is the correction for the cell's size, mostly for the ions' polarisation beyond it. The motion and its forces are only those within the cell. By the forces that set off that motion, the phonons' mean energy is 34 meV, and so the Huang–Rhys factor is 19. That makes the band 0.35 eV wide at half its height in the cold, and 0.46 eV at 300 K. The two states' parabolas cross 2.4 eV up, which is the classical barrier to capture without light. Any error in HSE06's gap passes into these energies.", "A hole traps itself beside it by 0.35 eV, and in the perfect crystal by 0.25 eV, so the defect hardly binds it, and the energy and levels at a charge of +1 aren't counted.", "These numbers aren't settled, and are only for information. With the Fermi level at the valence-band top, the formation energy came out at 0.42 eV at a charge of +2 and −0.40 eV at +1. A localised carrier's energy is from an orbital of the distorted cell without it, and moves with its band edge from r²SCAN to HSE06. Counted from the valence-band top, the runs put the level (+1/0) at 0.35 eV.", "O₂ is taken as no richer than at 1000 K and 1 bar, and all else is at 0 K. When neutral it costs about nothing, so it mixes freely with the host."]}, "run_times": {"this_property": ["Our DFT code, r²SCAN single point (12 atoms, 36 k-points): 8 s on 4 vCPUs (Intel Xeon 6975P-C).", "Our DFT code, HSE06 single point with band energies (12 atoms, 36 k-points, bands at 1 k-point): 40 s on 16 vCPUs (AMD EPYC).", "Our DFT code, r²SCAN single point with band energies (12 atoms, 100 k-points, bands at 4 k-points): 15 s on 4 vCPUs (Intel Xeon Platinum 8124M).", "Our DFT code, r²SCAN DFPT Γ-point phonons, permittivity and Born charges with their ground state (12 atoms, 4×4×4 k-mesh, further k-points of its own for the field's response): 95 s on 4 vCPUs (Intel Xeon 6975P-C).", "pydefect, finite-size charge corrections, 17 runs: 2 to 4 s each on 4 vCPUs, summing to 37 s.", "Its runs, timed or not, include those on the perfect crystal, and any on an element, but not those behind its hull of competing phases."]}}